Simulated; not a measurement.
{"formula": "Sr2SnS3F2", "space_group": "Pnma", "property": "the gap in a hybrid that is tuned to an exact condition in this crystal", "method": {"name": "an optimally tuned hybrid, starting from the crystal as relaxed in r²SCAN", "program": "Our DFT code; Quantum ESPRESSO 7.5 and the patched development version 8.0dev_s227 for the tuning; Wannier90 4.0.3", "run_in": "an optimally tuned hybrid with spin–orbit coupling", "in_general": "It is a PBE-based variant of Wing et al.'s hybrid (arXiv:2012.03278). Exact exchange has a share 1/ε∞ at long range. At short range it is tuned until removing an electron from a valence Wannier function costs its level's depth. Elements beyond Ni bring spin–orbit coupling. On 16 simple solids' measured cells, ours missed measured gaps by 0.13 eV on average, 0.4 at worst, allowing for omitted zero-point motion. Quantum ESPRESSO gives the energies, Wannier90 the function, pydefect the images' term and our DFT code the bands. Our own scripts find the share and the function's level and spread, and take spin–orbit coupling and off-mesh edges from a simpler hybrid.", "caveats": ["With r²SCAN's permittivity in place of a hybrid's, this version's gaps lay 0.1 eV under the published method's on average in 16 solids, and 0.3 eV under at most."]}, "notes": ["The crystal as relaxed in r²SCAN was calculated, with no atom moved, in a hybrid based on PBE whose share of exact exchange changes smoothly with the distance between electrons, from one value to another, and is half-way at 1.3 Å. That distance, set by a range parameter of 0.2 per bohr, is held fixed. Quantum ESPRESSO and Wannier90 tuned the share, and our DFT code gave the bands."], "values": {"band_gap_by_the_optimally_tuned_hybrid_in_eV": 4.09, "excess_of_the_least_direct_gap_over_the_band_gap_by_the_optimally_tuned_hybrid_in_eV": 0, "tuned_share_of_exact_exchange_at_short_range_in_%": 33.4, "spread_of_the_Wannier_function_that_it's_tuned_on_in_Å²": 2.11}, "structure": {"cell": {"a": 5.967, "b": 18.898, "c": 5.975}, "sites": [["Sr", "8d", 0.2469, 0.073, -0.0024], ["Sn", "4c", 0.343, 0.25, 0.5727], ["S", "4c", 0.2511, 0.25, -0.0238], ["S", "8d", 0.2571, 0.6326, -0.0137], ["F", "8d", 0.0008, 0.4997, 0.2525]], "relaxed_in": "r²SCAN", "starting_structure": "a measured one from the Crystallography Open Database"}, "notes_on_the_results": {"notes": ["At long range the share is 23.8%, the inverse of the electronic permittivity, which by perturbation theory in r²SCAN is 4.19, the mean of the principal values 4.06, 4.10 and 4.42.", "The share at short range was tuned on a Wannier function of the topmost isolated valence bands (14 per formula unit). Of the functions nearest to S, which make up 99% of the levels near the valence top, it had the highest mean level in a first trial. Its centre is at S, and its spread is 2.11 Å².", "In exact theory, taking an electron out of the highest filled level costs just that level's depth. A solid's bands are too spread out to show whether a hybrid obeys this, so it is asked of the function. In a cell of 64 atoms, with 0.31 eV added for the hole's periodic images, taking the electron out cost 0.07 eV more than the depth at a share of 30%, and 0.01 eV less than the depth at a share of 34%. A straight line through those gives the tuned share, 33.4%. An error of a tenth in the images' term would move that by 1.4 points.", "Band gap in the tuned hybrid, with spin–orbit coupling: 4.09 eV, direct, at Γ. Without the coupling the band gap is 4.12 eV. The change that the coupling makes was found on a coarser k-mesh."]}, "run_times": {"this_calculation": ["Our DFT code, r²SCAN DFPT permittivity and Born charges with their ground state (32 atoms, 24 k-points, further k-points of its own for the field's response): 38 s on 16 vCPUs (AMD EPYC).", "pydefect, image-charge correction: 3 s on 4 vCPUs (AMD EPYC).", "Our DFT code, PBE-based global hybrid single point with band energies (32 atoms, 18 k-points, bands at 6 k-points): 5.3 min on 32 vCPUs (Intel Xeon).", "Our DFT code, PBE-based global hybrid single point with band energies (32 atoms, 9 k-points, bands at 7 k-points): 7.1 min on 16 vCPUs (AMD EPYC).", "Our DFT code, range-separated hybrid single point (32 atoms, 18 k-points): 2.4 min on 32 vCPUs (Intel Xeon).", "Our DFT code, range-separated hybrid single point (32 atoms, 9 k-points): 73 s on 16 vCPUs (AMD EPYC).", "Our DFT code, r²SCAN+SOC single point with band energies (32 atoms, 12 k-points, with a search for the band edges over many further k-points): 17 s on 16 vCPUs (AMD EPYC).", "Our DFT code, PBE-based global hybrid+SOC single point (32 atoms, 9 k-points): 5.4 min on 32 vCPUs (AMD EPYC)."]}}